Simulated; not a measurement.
{"material": "amorphous SiO₂/largely crystalline HfO₂ with an oxide layer of 75% Te and 25% Dy", "family": "dipole layers between amorphous silica and largely crystalline hafnia", "design": {"dopant": "Te", "codopant": "Dy", "share": 25}, "added_cations_1e14_per_cm2": {"Dy": 1.81, "Te": 5.44}, "method": "Learned potentials made this structure. NEP89 quenched the two films, and PET-MAD relaxed them, and then, with every mass set to 25 u, melted the middle of the stack at 5000 K, held it at 3200 K for 4.5 ps, cooled it to 1400 K in 9 ps and then to 100 K, and relaxed it. r²SCAN in our DFT code at 500 eV (PAW, Γ point, dipole correction) then relaxed it for up to 12 steps, towards 0.12 eV/Å. Atoms tagged 0 stayed where the potentials put them, and those tagged 2 moved as one body. The undoped stacks' and crystalline oxides' values were calculated beforehand in our DFT code, with the same PAW files. A threshold shift is the vacuum step of a blank, which is the same stack with a layer of HfO₂, less this stack's. The learned potential is poor for open 4f shells, so it melted Y in place of Dy, and only the DFT relaxation tells the two apart. There Dy is trivalent, with its 4f electrons held in the core, so their levels are left out of the gap.", "check_against_measurements": "This method missed its check: for six elements, differences between mean shifts were 0.32 V off, where 0.25 was allowed and predicting no change gives 0.44. That supports a large change's direction, and not its size. The other quantities are unchecked. Measured with Dy alone, in other stacks: about −0.25 V from a 1 nm cap, of which an unknown share reached the interface (Van Elshocht et al., Journal of Vacuum Science and Technology B 27, 209, 2009). No measured shift was compared for Te.", "limits": "There is no silicon channel, gate metal or fixed charge, and the layer was put at the interface by hand. The potentials have no explicit long-range electrostatics. PET-MAD's energies favour large dipoles more than r²SCAN's do, so it probably exaggerates differences between layers. The slab's free faces can set its gap. The melt's height is fixed by an assumed volume for each oxide, which the added thickness mostly repeats.", "note": "This is one small glass. Its step scatters from glass to glass by 0.6 to 1.2 V, depending on the layer, so only the mean of many is a prediction. A state's shares are as our DFT code divides it among the atoms, and another division would give other shares.", "caution": "Some of these results are doubtful; see the notes after them.", "zero_of_the_shifts": "The blank only adds HfO₂ to HfO₂, which should shift nothing, yet its vacuum step lies 0.26 ± 0.05 V from that of the stack with no layer, for an unknown cause. So the zero of these shifts is unsure by about that much, and those from the blank were mostly more negative than the measured ones.", "threshold_shift_of_all_cells_V": {"mean": -0.775, "standard_error": 0.076, "cells": 127, "mean_from_the_stack_with_no_layer": -0.503}, "r2SCAN": {"vacuum_step_hafnia_less_silica_eV": -2.579, "slab_gap_eV": 1.533, "highest_filled_state_shares": {"O": 0.93, "Si": 0.07, "Hf": 0.0, "Te": 0.0, "Dy": 0.0}, "lowest_empty_state_shares": {"O": 0.42, "Si": 0.0, "Hf": 0.06, "Te": 0.51, "Dy": 0.0}, "threshold_shift_V": 0.755, "largest_force_left_eV_per_angstrom": 0.273, "dopants": {"Dy": {"effective_coordination_number": 6.54, "oxygen_bond_angstrom": 2.31, "share_of_its_oxygens_on_Si": 0.0, "share_of_its_oxygens_on_Hf": 0.93}, "Te": {"effective_coordination_number": 3.27, "oxygen_bond_angstrom": 1.906, "share_of_its_oxygens_on_Si": 0.39, "share_of_its_oxygens_on_Hf": 0.39}}, "Si_O_Si_bridges": 44, "oxygens_on_one_Si": 8, "O_O_bonds": 0}, "structure_from_the_learned_potentials": {"cell_angstrom": [10.5, 10.5, 30.0], "elements": "O Si O O O O O O Si Si O O O Si O O O Si O O Si O O O Si Si O Si Si Si Si O O O O O O Si Si O Si O Si O O O O O Si Si O O O Si O O O Si O O Si O Si O O Si Si O O O O O Hf O O O Hf O O O O O O O O O Hf O Hf O O O O O O O Hf O O O O O Hf O Hf O O O Hf O Hf Hf Hf O O O Hf O Hf Hf O O O Hf Hf O Hf O Hf O O Hf O O O Hf O Hf Hf Hf O Hf O O O Te Te O Te O O Dy O O O O O O O Dy Te Te O O O O Te", "tags": "11000011000111110101000110110001100010001001010111000100100101010110100021211122221122221212212211122111121222221212111121122122212211111212211111111111111111111111111", "positions_angstrom": [[0.576, 4.749, 11.439], [0.809, 1.047, 9.349], [7.84, 9.416, 5.747], [8.157, 5.403, 7.536], [1.144, 0.239, 5.994], [3.814, 4.537, 5.734], [6.864, 8.744, 10.355], [6.974, 0.866, 9.668], [5.002, 1.686, 6.269], [2.759, 5.348, 6.697], [5.724, 2.92, 5.523], [5.364, 4.289, 12.559], [4.765, 10.224, 10.288], [5.686, 2.79, 11.866], [6.56, 6.888, 12.248], [5.761, 9.455, 12.611], [7.448, 3.324, 9.044], [10.313, 5.87, 10.506], [1.737, 1.59, 8.116], [3.167, 9.881, 12.354], [8.158, 5.497, 5.908], [0.932, 2.723, 5.796], [3.029, 6.828, 6.115], [9.071, 4.946, 9.984], [9.72, 8.313, 11.755], [9.995, 9.21, 8.799], [9.559, 8.888, 10.292], [0.645, 2.188, 12.066], [6.322, 9.556, 6.313], [4.019, 7.942, 6.731], [8.679, 4.283, 8.586], [5.422, 5.757, 10.065], [0.595, 6.72, 9.497], [1.177, 5.092, 6.596], [6.14, 9.698, 7.931], [0.122, 8.522, 5.751], [9.643, 6.708, 11.804], [4.744, 5.787, 8.593], [5.435, 4.437, 5.978], [9.903, 0.354, 8.849], [4.635, 10.423, 11.904], [5.652, 0.36, 5.652], [0.051, 3.935, 6.373], [3.209, 4.936, 11.16], [9.838, 3.474, 7.768], [5.301, 2.827, 10.295], [8.956, 8.503, 7.787], [1.631, 10.438, 10.278], [1.623, 10.028, 11.849], [6.288, 2.246, 9.135], [4.578, 7.365, 8.167], [5.369, 8.294, 5.899], [9.338, 4.465, 5.42], [6.895, 8.452, 11.966], [8.583, 6.984, 5.508], [2.973, 9.179, 6.64], [0.48, 2.204, 10.447], [1.333, 9.26, 6.597], [5.412, 1.902, 7.814], [7.246, 2.633, 12.218], [9.041, 8.372, 6.165], [4.878, 1.461, 12.422], [1.845, 1.586, 6.496], [9.157, 6.236, 17.537], [5.596, 4.886, 7.54], [1.998, 4.568, 12.124], [6.195, 9.954, 9.511], [3.397, 1.702, 6.086], [0.708, 8.745, 12.266], [3.217, 5.222, 8.279], [0.969, 8.95, 8.154], [6.674, 5.241, 5.279], [6.487, 7.763, 24.295], [4.448, 7.579, 19.04], [10.443, 6.024, 24.668], [10.002, 8.48, 18.77], [0.288, 1.264, 17.133], [9.336, 4.223, 19.087], [2.385, 9.52, 24.715], [5.19, 9.512, 24.664], [2.704, 4.265, 22.891], [10.484, 4.276, 22.705], [9.279, 9.614, 20.972], [9.612, 2.919, 16.976], [2.386, 6.015, 24.709], [7.96, 0.766, 22.904], [6.486, 0.764, 24.291], [7.632, 9.517, 24.721], [0.074, 4.115, 20.658], [10.49, 0.767, 22.708], [9.379, 0.684, 15.681], [10.436, 2.528, 24.659], [2.71, 0.765, 22.9], [1.139, 5.779, 16.173], [5.24, 7.757, 22.706], [7.962, 7.77, 22.91], [2.835, 2.427, 19.172], [6.693, 4.469, 18.808], [6.581, 2.503, 20.548], [5.233, 4.262, 22.698], [2.38, 2.52, 24.71], [2.178, 7.992, 14.61], [5.474, 0.766, 20.537], [2.473, 8.498, 17.33], [5.451, 4.139, 20.53], [10.492, 7.781, 22.715], [6.665, 9.547, 20.842], [7.956, 4.271, 22.898], [3.824, 6.014, 23.182], [7.627, 2.517, 24.71], [9.074, 6.02, 23.194], [1.236, 4.269, 24.288], [3.172, 6.046, 19.275], [5.239, 0.759, 22.703], [1.304, 9.672, 20.89], [5.189, 6.008, 24.66], [0.189, 8.017, 20.677], [1.444, 0.111, 15.91], [5.66, 7.8, 20.647], [8.016, 9.634, 19.254], [5.185, 2.515, 24.657], [1.824, 7.362, 19.863], [4.189, 9.455, 21.058], [1.242, 7.77, 24.298], [1.236, 0.769, 24.293], [6.594, 5.9, 20.919], [3.825, 9.516, 23.187], [7.632, 6.013, 24.719], [9.07, 2.52, 23.185], [2.152, 5.528, 13.471], [10.442, 9.528, 24.679], [3.82, 2.516, 23.18], [8.067, 9.018, 17.128], [1.615, 2.882, 17.441], [9.43, 0.787, 18.777], [0.236, 4.462, 17.441], [1.334, 4.878, 19.159], [6.482, 4.264, 24.286], [0.155, 0.816, 20.516], [9.078, 9.52, 23.199], [2.71, 7.768, 22.903], [7.98, 5.827, 19.407], [9.407, 2.486, 21.074], [1.454, 0.712, 18.808], [4.054, 0.852, 19.04], [8.552, 4.006, 13.043], [9.603, 8.009, 16.963], [1.385, 2.544, 20.582], [2.834, 9.336, 15.706], [9.751, 2.573, 12.793], [9.559, 6.093, 20.924], [2.862, 9.423, 19.312], [6.736, 0.56, 18.899], [6.864, 1.816, 16.578], [4.051, 2.521, 21.018], [10.015, 4.796, 14.329], [7.974, 3.268, 14.704], [8.382, 8.808, 12.577], [7.308, 7.702, 19.276], [7.766, 2.492, 18.487], [0.694, 6.341, 14.406], [7.739, 1.334, 15.039], [3.976, 5.88, 21.04], [0.903, 0.718, 12.658], [3.981, 4.159, 18.974], [1.955, 3.016, 12.563], [4.766, 5.971, 11.847]]}, "structure_after_r2SCAN": {"cell_angstrom": [10.5, 10.5, 30.0], "elements": "O Si O O O O O O Si Si O O O Si O O O Si O O Si O O O Si Si O Si Si Si Si O O O O O O Si Si O Si O Si O O O O O Si Si O O O Si O O O Si O O Si O Si O O Si Si O O O O O Hf O O O Hf O O O O O O O O O Hf O Hf O O O O O O O Hf O O O O O Hf O Hf O O O Hf O Hf Hf Hf O O O Hf O Hf Hf O O O Hf Hf O Hf O Hf O O Hf O O O Hf O Hf Hf Hf O Hf O O O Te Te O Te O O Dy O O O O O O O Dy Te Te O O O O Te", "tags": "11000011000111110101000110110001100010001001010111000100100101010110100021211122221122221212212211122111121222221212111121122122212211111212211111111111111111111111111", "positions_angstrom": [[0.542, 4.691, 11.507], [0.823, 1.037, 9.362], [7.84, 9.416, 5.747], [8.157, 5.403, 7.536], [1.144, 0.239, 5.994], [3.814, 4.537, 5.734], [6.862, 8.72, 10.342], [6.986, 0.852, 9.662], [5.002, 1.686, 6.269], [2.759, 5.348, 6.697], [5.724, 2.92, 5.523], [5.459, 4.222, 12.543], [4.771, 10.206, 10.278], [5.63, 2.691, 11.858], [6.567, 6.858, 12.236], [5.766, 9.428, 12.602], [7.448, 3.324, 9.044], [10.358, 5.831, 10.54], [1.737, 1.59, 8.116], [3.169, 9.752, 12.32], [8.158, 5.497, 5.908], [0.932, 2.723, 5.796], [3.029, 6.828, 6.115], [9.11, 4.948, 9.966], [9.717, 8.283, 11.737], [9.995, 9.21, 8.799], [9.554, 8.848, 10.275], [0.649, 2.154, 12.133], [6.322, 9.556, 6.313], [4.019, 7.942, 6.731], [8.679, 4.283, 8.586], [5.328, 5.716, 10.101], [0.723, 6.691, 9.618], [1.177, 5.092, 6.596], [6.14, 9.698, 7.931], [0.122, 8.522, 5.751], [9.635, 6.676, 11.815], [4.744, 5.787, 8.593], [5.435, 4.437, 5.978], [9.903, 0.354, 8.849], [4.614, 10.356, 11.893], [5.652, 0.36, 5.652], [0.051, 3.935, 6.373], [3.178, 4.858, 11.424], [9.838, 3.474, 7.768], [5.295, 2.784, 10.286], [8.956, 8.503, 7.787], [1.62, 10.398, 10.275], [1.632, 9.974, 11.84], [6.298, 2.227, 9.126], [4.578, 7.365, 8.167], [5.369, 8.294, 5.899], [9.338, 4.465, 5.42], [6.895, 8.422, 11.948], [8.583, 6.984, 5.508], [2.973, 9.179, 6.64], [0.562, 2.18, 10.503], [1.333, 9.26, 6.597], [5.412, 1.902, 7.814], [7.176, 2.398, 12.232], [9.041, 8.372, 6.165], [4.762, 1.41, 12.414], [1.845, 1.586, 6.496], [8.812, 6.756, 17.879], [5.596, 4.886, 7.54], [1.899, 4.592, 12.335], [6.202, 9.941, 9.508], [3.397, 1.702, 6.086], [0.695, 8.712, 12.264], [3.217, 5.222, 8.279], [0.969, 8.95, 8.154], [6.674, 5.241, 5.279], [6.099, 8.35, 24.651], [4.078, 8.238, 19.392], [10.055, 6.611, 25.024], [9.686, 9.0, 19.112], [-0.045, 1.718, 17.586], [8.913, 4.732, 19.442], [1.997, 10.108, 25.072], [4.802, 10.099, 25.021], [2.315, 4.852, 23.248], [10.096, 4.863, 23.061], [8.873, 10.187, 21.324], [9.241, 3.357, 17.354], [1.997, 6.602, 25.066], [7.571, 1.353, 23.26], [6.097, 1.35, 24.648], [7.243, 10.104, 25.078], [-0.333, 4.706, 21.006], [10.102, 1.354, 23.064], [9.298, 1.063, 15.995], [10.047, 3.115, 25.015], [2.321, 1.352, 23.256], [0.58, 5.886, 16.207], [4.852, 8.344, 23.063], [7.574, 8.357, 23.267], [2.456, 2.999, 19.58], [6.279, 5.038, 19.11], [6.156, 3.086, 20.847], [4.845, 4.849, 23.055], [1.991, 3.106, 25.066], [1.428, 8.278, 15.103], [5.089, 1.327, 20.876], [1.97, 8.13, 17.94], [5.03, 4.754, 20.849], [10.104, 8.368, 23.072], [6.261, 10.097, 21.18], [7.568, 4.858, 23.255], [3.435, 6.601, 23.538], [7.238, 3.104, 25.066], [8.686, 6.607, 23.551], [0.848, 4.856, 24.644], [2.714, 6.71, 19.528], [4.85, 1.346, 23.06], [0.893, 10.232, 21.269], [4.8, 6.595, 25.016], [-0.221, 8.565, 21.052], [1.154, 0.033, 16.969], [5.262, 8.325, 20.998], [7.625, 10.169, 19.593], [4.796, 3.102, 25.014], [1.493, 7.88, 20.529], [3.763, 10.048, 21.41], [0.853, 8.357, 24.654], [0.848, 1.356, 24.649], [6.256, 6.442, 21.268], [3.437, 10.103, 23.543], [7.243, 6.6, 25.076], [8.681, 3.108, 23.541], [1.885, 5.643, 13.63], [10.053, 10.115, 25.035], [3.432, 3.103, 23.537], [7.785, 9.543, 17.459], [1.242, 3.36, 17.834], [9.062, 1.32, 19.14], [-0.153, 4.915, 17.784], [0.899, 5.499, 19.473], [6.093, 4.851, 24.643], [-0.242, 1.398, 20.918], [8.69, 10.107, 23.555], [2.322, 8.355, 23.26], [7.588, 6.368, 19.725], [9.009, 3.065, 21.442], [1.088, 1.301, 19.308], [3.657, 1.405, 19.402], [8.423, 3.818, 12.923], [9.314, 8.514, 17.307], [0.986, 3.166, 20.97], [2.361, 9.175, 16.379], [9.683, 2.438, 12.784], [9.15, 6.664, 21.27], [2.428, 9.964, 19.707], [6.358, 1.105, 19.239], [6.733, 2.188, 16.827], [3.653, 3.108, 21.378], [9.808, 4.711, 14.216], [7.807, 3.27, 14.657], [8.38, 8.784, 12.557], [6.914, 8.248, 19.609], [7.367, 3.035, 18.79], [0.251, 6.315, 14.392], [7.573, 1.492, 15.373], [3.669, 6.528, 21.339], [0.98, 0.681, 12.684], [3.533, 4.782, 19.339], [1.831, 3.048, 12.809], [4.782, 5.905, 11.906]]}, "notes_on_the_results": {"known_limit": "Where our DFT code holds a lanthanide's 4f shell in the core, it uses pslibrary's PAW files with an added f projector. That projector was set by agreement with VASP, so a repeat in VASP isn't wholly independent. "}, "run_times": ["melt and quench of 2 cells with the learned potential PET-MAD, 64 runs (167 atoms): 2,079 to 9,464 s each on 4 vCPUs (AMD EPYC, Intel Xeon).", "r²SCAN relaxation in our DFT code, 127 runs (167 atoms): 166 to 764 s each on 16 vCPUs (AMD EPYC, Intel Xeon).", "HSE06 single point in our DFT code, 4 runs (167 atoms): 463 to 773 s each on 16 vCPUs (AMD EPYC)."]}